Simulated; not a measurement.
{"series": "Capture at the (-1/-2) level of H_i in β-Si₃N₄, alone and with a neighbouring defect", "what_changes": "the neighbour", "about": "These values are gathered from the members' own records, and the series may have further members that aren't given here. A pair of members is compared in the methods that have both. The methods disagree on it if two put it in opposite orders, each by more than any stated margin, and it's otherwise too close to tell if one is within that margin. Signs are counted likewise. A percentage is null where the mean size is within the margin. Agreement between methods doesn't show that they're right.", "quantities": [{"quantity": "the level above the valence band, in eV", "methods_and_checks": ["DFT, in supercells of 120 to 224 sites, with the screened hybrid HSE06, r²SCAN with 1/ε∞ of exact exchange (DD-r²SCAN), the middle-range hybrid HISS and plain r²SCAN. Each has its own band edges and its own curves, along the line between the two charges' minima. A small v is a vacancy. HSE06's levels passed their lab check, missing 55 measured ones, mostly in Si, Ge and GaN, by 0.13 eV on average (10% of the gap), while HISS's and r²SCAN's failed it. HSE06's differences within a host missed by 0.14 eV, nearly their own mean size, its only three in oxides were about 0.4 eV too shallow, and no gate oxide or silicon nitride was checked."], "members": [{"member": "C_Si–H_i", "note": "-2 is never the stable charge. Its own record has further notes. In C_Si–H_i(-1), C has left its site. In C_Si–H_i(-2), C has left its site.", "HSE06": 4.89, "DD-r²SCAN": 5.24, "HISS": 5.33, "r²SCAN": 4.11}, {"member": "P_Si–H_i", "note": "-1 is never the stable charge. Its own record has further notes. In P_Si–H_i(-1), P has left its site. In P_Si–H_i(-2), P has left its site.", "HSE06": 4.12, "DD-r²SCAN": 4.76, "HISS": 4.72, "r²SCAN": 3.52}, {"member": "Ti_Si–H_i", "HSE06": 4.56, "DD-r²SCAN": 4.98, "HISS": 4.78, "r²SCAN": 4.15}], "agreement": {"margin": 0.03, "all methods": {"on_each_member's_sign": {"agree": 3, "disagree": 0}, "on_each_pair's_order": {"agree": 2, "disagree": 1}}, "DD-r²SCAN against HSE06": {"on_each_member's_sign": {"agree": 3, "disagree": 0}, "on_each_pair's_order": {"agree": 3, "disagree": 0}, "mean_difference": 0.47, "mean_absolute_difference_as_percent_of_the_mean_size": 10.4, "mean_absolute_difference_in_changes_between_members_as_percent_of_their_mean_size": 37.7}, "HISS against HSE06": {"on_each_member's_sign": {"agree": 3, "disagree": 0}, "on_each_pair's_order": {"agree": 3, "disagree": 0}, "mean_difference": 0.42, "mean_absolute_difference_as_percent_of_the_mean_size": 9.3, "mean_absolute_difference_in_changes_between_members_as_percent_of_their_mean_size": 49.4}, "r²SCAN against HSE06": {"on_each_member's_sign": {"agree": 3, "disagree": 0}, "on_each_pair's_order": {"agree": 2, "disagree": 1}, "mean_difference": -0.597, "mean_absolute_difference_as_percent_of_the_mean_size": 13.2, "mean_absolute_difference_in_changes_between_members_as_percent_of_their_mean_size": 48.1}}}, {"quantity": "the mean of the two charges' relaxation energies, in eV", "methods_and_checks": ["DFT, in supercells of 120 to 224 sites, with the screened hybrid HSE06, r²SCAN with 1/ε∞ of exact exchange (DD-r²SCAN), the middle-range hybrid HISS and plain r²SCAN. Each has its own band edges and its own curves, along the line between the two charges' minima. A small v is a vacancy. These missed their lab check: 20 in HSE06, mostly in GaN, were too large by 0.17 eV on average (53% of their mean), as an offset and not a factor, though changes within a host were good to 28%."], "members": [{"member": "C_Si–H_i", "note": "-2 is never the stable charge. Its own record has further notes. In C_Si–H_i(-1), C has left its site. In C_Si–H_i(-2), C has left its site. HSE06's, DD-r²SCAN's, HISS's and r²SCAN's rest on an extended curve.", "HSE06": 2.15, "r²SCAN": 2.01}, {"member": "P_Si–H_i", "note": "-1 is never the stable charge. Its own record has further notes. In P_Si–H_i(-1), P has left its site. In P_Si–H_i(-2), P has left its site.", "HSE06": 1.26, "DD-r²SCAN": 1.3, "HISS": 1.33, "r²SCAN": 1.22}, {"member": "Ti_Si–H_i", "HSE06": 0.77, "DD-r²SCAN": 0.81, "HISS": 0.84, "r²SCAN": 0.72}]}, {"quantity": "the classical barrier to capturing an electron, in eV, where the level is in the gap and the curves give one under 2.5", "methods_and_checks": ["DFT, in supercells of 120 to 224 sites, with the screened hybrid HSE06, r²SCAN with 1/ε∞ of exact exchange (DD-r²SCAN), the middle-range hybrid HISS and plain r²SCAN. Each has its own band edges and its own curves, along the line between the two charges' minima. A small v is a vacancy. These missed their lab check: half of 16 in HSE06 were 0.12 to 2.3 eV where the measured activation energy is under 0.09, so a high one doesn't show that the real capture is slow."], "members": [{"member": "C_Si–H_i", "note": "-2 is never the stable charge. Its own record has further notes. In C_Si–H_i(-1), C has left its site. In C_Si–H_i(-2), C has left its site. HSE06's, DD-r²SCAN's, HISS's and r²SCAN's rest on an extended curve."}, {"member": "P_Si–H_i", "note": "-1 is never the stable charge. Its own record has further notes. In P_Si–H_i(-1), P has left its site. In P_Si–H_i(-2), P has left its site.", "HSE06": 0.05, "r²SCAN": 0.02}, {"member": "Ti_Si–H_i", "note": "DD-r²SCAN's and HISS's rest on an extended curve.", "HSE06": 0.07, "r²SCAN": 0.01}]}]}